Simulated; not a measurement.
{"property": "adsorption energy", "adsorbate": "NF3", "adsorbate_name": "nitrogen trifluoride", "adsorbate_formula": "F3N", "surface": "bare anatase TiO₂(101)", "series": ["Adsorption of fluorinating gases on bare anatase TiO₂(101), changing the gas", "Adsorption of the compounds MF3 on bare anatase TiO₂(101), changing the central atom M", "Adsorption of NF3 on bare oxides, changing the oxide"], "definition": "The energy of the slab with one adsorbate, less those of the relaxed clean slab and the free adsorbate, so that a negative one means binding. It has no zero-point, thermal or spin–orbit term.", "method": "Plane-wave PAW DFT, with a dipole correction and Gaussian smearing of 0.01 eV, extrapolated to none. r²SCAN+rVV10 relaxed the slabs at a cutoff of 570 eV with the Γ point. rev-vdW-DF2, RPBE-D3, HSE06-D3 and ωB97M-V are self-consistent single points on those structures, at 510 eV (570 for ωB97M-V). D3 is the dftd3 library's, with zero damping for RPBE and Becke–Johnson damping for HSE06. The free adsorbate is in a box, at Γ. The DFT code's cutoffs are the middle of a smooth edge, and its single points have its search for lower electronic states. The slab's runs have no spin, and that with the adsorbate was tested for a magnetic state.", "slab": "The slab was cut from the bulk crystal, with 4 corrugated layers, of which the lowest is held. Its back is bare and relaxed. Its cell has 96 O and 48 Ti, and one adsorbate on one side, which is 0.86 per nm².", "search": "The learned potential PET-MAD with D3 and another learned potential proposed poses from 208 starts and 48 further moves. DFT took a few steps in 10 trials, and went on to relax 5. The search was for the whole molecule, and didn't look for its reactions, whose products may lie much lower. Starts were put in contact, so a barrier may lie between the gas and a structure here.", "known_errors": "Against 25 measured energies of small molecules on bare MgO, TiO₂ and ZnO, r²SCAN+rVV10 passed our check. It missed them by 0.12 eV on average (20% of their mean), always binding too strongly, and changes between like cases by 0.08 eV (23%). The other methods' errors in the energies were 9% in rev-vdW-DF2, 17% in RPBE-D3, 24% in HSE06-D3 and 19% in ωB97M-V. None of those adsorbates had F, so this case counts as unchecked. In 76 adsorptions of molecules on silicon and, less often, its oxide and nitride, mostly weak ones, the mean differences from our values corrected to CCSD(T) were 8% (0.05 eV) for r²SCAN+rVV10, 10% for rev-vdW-DF2, 12% for ωB97M-V, 15% for RPBE-D3 and 17% for HSE06-D3. In 70 random cases, two searches that were at least as thorough as this one differed by over 0.05 eV in five (by up to 1.2 eV, or about 50%), and in a sixth only one of them found a minimum with the molecule whole. So a lower structure is missed in a few per cent or more. In 25 cases, 1.3 to 2 times the area moved the energy by 0.02 eV on average (1%), and 0.19 at most. In 27 cases on nine crystalline faces, a slab half as thick again moved it by 0.01 eV on average (1%) and 0.08 at most, but on rutile TiO₂(110) the thickness moved it by up to 0.3 eV (12%).", "adsorption_energy_eV": {"r²SCAN+rVV10": -0.44, "rev-vdW-DF2": -0.3, "RPBE-D3": -0.16, "HSE06-D3": -0.35, "ωB97M-V": -0.43}, "agreement": "The 5 functionals agree on the sign. They span 0.28 eV, or 64% of r²SCAN+rVV10's value.", "lower_product_from_another_start": {"about": "So in r²SCAN+rVV10 the whole adsorbate is at best metastable. The barrier to this wasn't calculated and may be high, and other products may lie lower.", "binding": "It is split into NO (with O from the slab, with no bond to the surface) and 3 × F (bonded to the surface's Ti). Within the adsorbate 3 F–N bonds opened. Within the slab 2 Ti–O bonds opened.", "energy_from_the_same_zero_eV": {"r²SCAN+rVV10": -4.71, "rev-vdW-DF2": -4.37, "RPBE-D3": -4.16, "HSE06-D3": -4.33, "ωB97M-V": -4.71}}, "in_r²SCAN+rVV10": {"geometry": {"about": "A bond here is a distance within 0.4 Å of the sum of two covalent radii, or 0.3 Å with H.", "binding": "Its N is bonded to 1 Ti of the surface.", "bonds_to_the_surface": {"adsorbate N (which had bonds to 3 F) to surface Ti (which had bonds to 5 O)": {"ang": [2.52], "bond_index_ICOBI": [0.14]}}, "height_of_its_lowest_N_over_the_outermost_O_ang": 1.58, "its_most_changed_bonds_free_and_adsorbed_ang": {"F–N": [[1.381, 1.363], [1.381, 1.369], [1.381, 1.369]]}, "angles_free_and_adsorbed_deg": {"at its bonded N": [[101.6, 101.6, 101.6], [102.8, 103.0, 103.0]]}, "largest_move_in_the_slab_but_for_H_ang": {"Ti": 0.04}, "shortest_distance_to_its_periodic_images_ang": 8.52}, "parts_of_the_energy_eV": {"straining_the_slab": 0.02, "straining_the_adsorbate": 0.02, "joining_the_two_in_those_shapes": -0.48}, "rVV10's_term_within_the_whole_eV": -0.19, "bader_charges_e": {"net_on_the_adsorbate's_atoms": 0.01, "at_its_closest_bonds_before_and_after": {"adsorbate N (which had bonds to 3 F)": [0.88, 0.82], "surface Ti (which had bonds to 5 O)": [2.29, 2.3]}}, "dipole_of_the_free_adsorbate_debye": 0.22, "shift_of_the_vacuum_level_on_adsorption_eV": -0.19, "vibrations": {"about": "Harmonic and unscaled. The slab is fixed but for atoms bonded to the adsorbate (unless 6.5 or more times as heavy as their partner), so some modes are partly the slab's. The zero-point change is with all of it fixed. The adsorbed list has only modes with over 12% of their kinetic energy on the adsorbate. Modes against the surface are rough, and those under 100 cm⁻¹ aren't listed.", "free_per_cm": [1048, 856, 853, 647, 484, 484], "adsorbed_per_cm": [1079, 896, 889, 665, 500, 498, 144, 129], "change_of_zero_point_energy_on_adsorption_eV": 0.04}, "other_relaxed_structures": [{"binding": "1 of its F is bonded to 1 Ti of the surface.", "closest_bonds": ["adsorbate F (which had bonds to 1 N) to surface Ti (which had bonds to 5 O), 2.44 Å"], "energy_from_the_same_zero_eV": -0.35}], "structure": {"about": "In Å, from the slab's nearest atom, with z along the outward normal.", "cell_ang": [[11.325, 0.0, 0.0], [0.0, 10.247, 0.0], [0.0, 0.0, 30.0]], "adsorbate": ["N 0.00 -0.73 2.41", "F 1.07 -0.26 3.12", "F -1.07 -0.26 3.12", "F 0.00 -2.06 2.71"], "nearest_atoms_of_the_slab": ["Ti 0.00 0.00 0.00", "O 0.00 1.63 0.84", "O 1.90 -0.50 0.17", "O -1.90 -0.50 0.17", "O 1.89 -3.51 0.83", "O -1.89 -3.51 0.83", "O 0.00 -1.95 -0.58", "Ti 1.89 -2.34 -0.59", "Ti -1.89 -2.34 -0.59", "O 3.77 1.60 0.83"]}}, "orbital_levels_from_the_vacuum_eV": {"about": "A thin slab's edges differ from a thick crystal's, and may be those of either face. An empty level within 1.2 eV of the vacuum is left out.", "r²SCAN+rVV10": {"clean_slab_over_the_whole_zone": {"highest_filled": -7.73, "lowest_empty": -4.96}, "free_adsorbate": {"highest_filled": -9.03}, "clean_slab_on_the_mesh": {"highest_filled": -7.85, "lowest_empty": -4.96}, "with_the_adsorbate_on_the_mesh": {"highest_filled": -7.67, "lowest_empty": -4.78, "shares_of_those_on_the_adsorbate": [0.0, 0.0]}}, "HSE06": {"clean_slab_over_the_whole_zone": {"highest_filled": -8.46, "lowest_empty": -4.55}, "free_adsorbate": {"highest_filled": -10.1}, "clean_slab_on_the_mesh": {"highest_filled": -8.58, "lowest_empty": -4.55}, "with_the_adsorbate_on_the_mesh": {"highest_filled": -8.4, "lowest_empty": -4.38, "shares_of_those_on_the_adsorbate": [0.0, 0.0]}}}, "runs_below": "They are those on the slab with its adsorbate, and any that ran out of memory. The references' had like inputs, and are left out with their warnings. The first steps were stopped after six on purpose, which the DFT code can call a failure.", "run_times": ["relaxations with a learned potential, and not DFT (148 atoms): 29 s on one shared H100.", "search for poses with the learned potential PET-MAD-S 1.6.0 and D3 (148 atoms): 1,128 s on 16 vCPUs (Intel Xeon).", "r²SCAN+rVV10 first steps from several poses in the DFT code, 3 runs (148 atoms): 213 to 429 s each on 8 vCPUs (AMD EPYC).", "r²SCAN+rVV10 relaxation, 4 runs (148 atoms): 69 to 413 s each on 8 vCPUs (AMD EPYC).", "r²SCAN+rVV10 forces at displaced structures, for vibrations, in the DFT code (148 atoms): 1,293 s on 8 vCPUs (AMD EPYC).", "r²SCAN+rVV10 single point, 3 runs (148 atoms): 236 to 363 s each on 8 vCPUs (AMD EPYC).", "rev-vdW-DF2 and RPBE single points, 2 runs (148 atoms): 55 to 58 s each on 8 vCPUs (AMD EPYC).", "HSE06 single point, 2 runs (148 atoms): 14 to 22 s each on one H200.", "ωB97M-V single point, 2 runs (148 atoms): 31 to 37 s each on one H200."]}